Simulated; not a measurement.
{"material": "amorphous Hf₀.₆B₀.₄O₁.₈ on InGaAs₂", "family": "amorphous insulators on silicon, germanium and other cubic channels", "design": {"channel": "InGaAs2", "host": "Hf", "guest": "B", "share": 0.4, "nitrogen": 0}, "what": "one periodic stack of amorphous Hf₀.₆B₀.₄O₁.₈ and InGaAs₂(001), with two interfaces", "formula": "Ga24Hf33In24As40B22O111", "method": "A stack is periodic, with two abrupt interfaces on InGaAs₂(001), and has no native oxide, interlayer, hydrogen or fixed charge. Both of the channel's faces end in Ga and In. The insulator has just enough extra anions to take the electrons of the faces' cut bonds. The channel is an unstrained, ordered cell of eight atoms, and not a random alloy. The insulator was melted and quenched between the faces by the learned potential PET-MAD, with every mass set to 25 u, under restraints that keep the channel whole, its back bonds free of anions, the anions apart and the film unpolarised. Then r²SCAN relaxed it for up to about eight steps at one k-point, with the channel's inner planes held, and lined up the two sides by the potentials at their atoms. The insulator's edges are medians over 6 cells of the glass alone, which PET-MAD quenched and r²SCAN relaxed. They are from PBE0 with 1/ε∞ of exact exchange, in one snapshot of PET-MAD's zero-point and 300 K vibrations. The channel's edges are HSE06's at r²SCAN's lattice, with the valence edge raised as spin–orbit coupling raises r²SCAN's. The code is our DFT code, but for the channel's lattice and spin–orbit shift and the glass's ε∞, which are VASP's.", "check_against_measurements": {"summary": "This method failed its check, against internal photoemission from one group on 12 channels and photoemission from seven groups on silicon. Between channels, a change in the insulator's conduction edge over the channel's valence edge was 0.68 eV off (root mean square), where 0.5 was allowed and predicting no change gives 0.70. A change of insulator was 0.69 eV off for electrons, against 0.64, and 0.87 for holes, against 0.92. Without silica, both were about twice as far off as predicting no change. Against internal photoemission, the conduction edges of insulators other than silica lay 0.5 eV too low on silicon, on average, and 0.5 eV too high on germanium. Barriers for holes were 0.7 eV too high on average, and Al₂O₃'s and HfO₂'s on silicon 0.9 to 2.3 eV too high. Nine of the alloy channels weren't compared, SiGe among them. The channel's gap, which the barrier for electrons subtracts, is unchecked, as are the density, the permittivity and the bonds.", "properties": {}}, "caveats": ["The potential feels no long-range field, and it sets where the ions near the interface end up, and so the interface's dipole. Melting eight pairs again in r²SCAN moved their mean barriers by up to 0.7 eV, and the standard errors leave that out.", "A stack has a gap if r²SCAN gives it over 0.3 eV at its one k-point. The others are averaged in, and the mean is unsound if they are the majority.", "By our own rule, a cell is partly crystallised if its cations' strongest Bragg peak is over half a perfect crystal's. Glassy ones have 0.15 to 0.4 of it, and some lie between.", "The hybrid's gaps of these glasses can miss those of real films by about 2 eV either way. Silica's is 9.9 eV against a measured 8.9 (Afanas'ev and Stesmans, 2000)."], "against_photoemission": "This very pair wasn't compared. In the check's HfO₂ on InGaAs₂, the insulator's conduction edge over the channel's valence edge is within 0.1 eV of one group's measured value, and the barrier for holes is 0.55 eV above what follows from that group's gap of the insulator. This design may miss by another amount.", "this_stack": {"electron_barrier_ev": 3.409, "hole_barrier_ev": 3.081, "r2scan_gap_at_one_k_point_ev": 1.572}, "mean_of_all_stacks": {"electron_barrier_ev": 3.467, "hole_barrier_ev": 3.024, "percent_with_a_gap": 100.0}, "partly_crystallised": false, "strongest_bragg_peak_of_the_cations": 0.168, "mean_atom_of_the_channel_faces": {"bonds_to_insulator_anions": 2.438, "bonds_to_insulator_cations": 0.188, "bonds_along_the_face": 0.0, "share_with_under_four_bonds": 0.0}, "largest_force_left_ev_angstrom": 0.075, "quench_ps": 13.8, "structure_from_learned_potential": {"lattice_angstrom": [[11.782, 0.0, 0.0], [0.0, 11.782, 0.0], [0.0, 0.0, 32.537]], "sites_fractional": [["Ga", 0.9896, 0.9834, 0.4439], ["In", 0.2898, 0.2882, 0.4568], ["Ga", 0.9857, 0.4741, 0.4461], ["In", 0.2701, 0.7465, 0.4436], ["Ga", 0.5185, 0.017, 0.458], ["In", 0.748, 0.2472, 0.4626], ["Ga", 0.5014, 0.5011, 0.4505], ["In", 0.7568, 0.7536, 0.4469], ["As", 0.1206, 0.3586, 0.4073], ["As", 0.3941, 0.1331, 0.4118], ["As", 0.1209, 0.8699, 0.4052], ["As", 0.3929, 0.6173, 0.4006], ["As", 0.6177, 0.3639, 0.4113], ["As", 0.8835, 0.1336, 0.4087], ["As", 0.6118, 0.8792, 0.4083], ["As", 0.889, 0.6218, 0.4052], ["Ga", 0.0002, 0.2453, 0.3612], ["In", 0.2564, 0.0075, 0.3635], ["Ga", 0.0001, 0.7482, 0.3603], ["In", 0.2447, 0.4946, 0.3614], ["Ga", 0.5036, 0.2499, 0.3624], ["In", 0.751, 0.0025, 0.3636], ["Ga", 0.5022, 0.7545, 0.361], ["In", 0.7461, 0.4956, 0.3634], ["As", 0.1151, 0.125, 0.3168], ["As", 0.385, 0.375, 0.3168], ["As", 0.1151, 0.625, 0.3168], ["As", 0.385, 0.875, 0.3168], ["As", 0.6151, 0.125, 0.3168], ["As", 0.885, 0.375, 0.3168], ["As", 0.6151, 0.625, 0.3168], ["As", 0.885, 0.875, 0.3168], ["Ga", 0.0, 0.0, 0.2716], ["In", 0.25, 0.25, 0.2716], ["Ga", 0.0, 0.5, 0.2716], ["In", 0.25, 0.75, 0.2716], ["Ga", 0.5, 0.0, 0.2716], ["In", 0.75, 0.25, 0.2716], ["Ga", 0.5, 0.5, 0.2716], ["In", 0.75, 0.75, 0.2716], ["As", 0.1151, 0.375, 0.2263], ["As", 0.385, 0.125, 0.2263], ["As", 0.1151, 0.875, 0.2263], ["As", 0.385, 0.625, 0.2263], ["As", 0.6151, 0.375, 0.2263], ["As", 0.885, 0.125, 0.2263], ["As", 0.6151, 0.875, 0.2263], ["As", 0.885, 0.625, 0.2263], ["Ga", 0.0, 0.25, 0.1811], ["In", 0.25, 0.0, 0.1811], ["Ga", 0.0, 0.75, 0.1811], ["In", 0.25, 0.5, 0.1811], ["Ga", 0.5, 0.25, 0.1811], ["In", 0.75, 0.0, 0.1811], ["Ga", 0.5, 0.75, 0.1811], ["In", 0.75, 0.5, 0.1811], ["As", 0.1151, 0.125, 0.1358], ["As", 0.385, 0.375, 0.1358], ["As", 0.1151, 0.625, 0.1358], ["As", 0.385, 0.875, 0.1358], ["As", 0.6151, 0.125, 0.1358], ["As", 0.885, 0.375, 0.1358], ["As", 0.6151, 0.625, 0.1358], ["As", 0.885, 0.875, 0.1358], ["Ga", 0.9987, 0.9972, 0.0911], ["In", 0.2554, 0.2451, 0.0876], ["Ga", 0.9907, 0.5059, 0.0926], ["In", 0.2391, 0.7614, 0.0929], ["Ga", 0.4958, 0.0105, 0.0889], ["In", 0.7447, 0.2507, 0.0878], ["Ga", 0.4976, 0.5006, 0.095], ["In", 0.7545, 0.7473, 0.0897], ["As", 0.1032, 0.3745, 0.0495], ["As", 0.3816, 0.1213, 0.0357], ["As", 0.1053, 0.8704, 0.0441], ["As", 0.3821, 0.6297, 0.0543], ["As", 0.5989, 0.385, 0.0469], ["As", 0.8764, 0.1062, 0.0448], ["As", 0.6196, 0.8872, 0.048], ["As", 0.8993, 0.6337, 0.0442], ["Ga", 0.9639, 0.2625, 0.008], ["In", 0.231, 0.9761, 0.9906], ["Ga", 0.0459, 0.7548, 0.9797], ["In", 0.2383, 0.5158, 0.0138], ["Ga", 0.514, 0.2508, 0.9957], ["In", 0.7723, 0.9571, 0.9915], ["Ga", 0.4903, 0.7582, 0.0125], ["In", 0.7398, 0.5215, 0.0096], ["O", 0.962, 0.3801, 0.5461], ["Hf", 0.7068, 0.2325, 0.6753], ["O", 0.3088, 0.5571, 0.7185], ["O", 0.6654, 0.3462, 0.8671], ["B", 0.1655, 0.5451, 0.9418], ["O", 0.7209, 0.8078, 0.8574], ["B", 0.3895, 0.8973, 0.5072], ["O", 0.11, 0.2908, 0.8464], ["O", 0.6433, 0.6104, 0.6319], ["O", 0.7861, 0.9881, 0.5274], ["O", 0.2244, 0.3956, 0.5707], ["O", 0.843, 0.4424, 0.8508], ["Hf", 0.4987, 0.4682, 0.6858], ["Hf", 0.9536, 0.1935, 0.6294], ["O", 0.447, 0.3026, 0.8248], ["O", 0.4731, 0.0406, 0.5952], ["O", 0.4616, 0.702, 0.8696], ["O", 0.3858, 0.8619, 0.4678], ["Hf", 0.3157, 0.9286, 0.8574], ["Hf", 0.3731, 0.898, 0.6286], ["O", 0.2382, 0.1898, 0.6664], ["Hf", 0.2919, 0.0463, 0.7653], ["B", 0.9101, 0.5394, 0.8545], ["B", 0.8698, 0.9609, 0.5007], ["Hf", 0.0997, 0.9963, 0.5574], ["B", 0.5889, 0.4073, 0.5591], ["Hf", 0.7126, 0.5051, 0.8919], ["B", 0.1653, 0.1157, 0.6851], ["O", 0.9678, 0.1123, 0.877], ["O", 0.3495, 0.843, 0.5408], ["O", 0.3025, 0.6614, 0.8022], ["Hf", 0.5758, 0.7534, 0.8301], ["Hf", 0.5044, 0.2989, 0.8829], ["Hf", 0.3754, 0.4157, 0.5401], ["O", 0.3221, 0.2237, 0.764], ["O", 0.1645, 0.1287, 0.798], ["Hf", 0.7391, 0.3335, 0.8124], ["Hf", 0.429, 0.1695, 0.6526], ["O", 0.6628, 0.5901, 0.8384], ["O", 0.3484, 0.0903, 0.841], ["B", 0.6594, 0.7181, 0.957], ["O", 0.4436, 0.0043, 0.5111], ["O", 0.6483, 0.0888, 0.4858], ["O", 0.5067, 0.7932, 0.614], ["O", 0.9107, 0.7209, 0.9577], ["O", 0.1161, 0.8702, 0.9506], ["O", 0.0494, 0.114, 0.6741], ["O", 0.1057, 0.5962, 0.5501], ["Hf", 0.0831, 0.8454, 0.8229], ["O", 0.9809, 0.9998, 0.5038], ["B", 0.3202, 0.287, 0.9313], ["O", 0.8632, 0.6136, 0.8819], ["B", 0.8746, 0.2169, 0.7552], ["O", 0.9867, 0.87, 0.6841], ["B", 0.6158, 0.5452, 0.8027], ["O", 0.546, 0.2094, 0.7018], ["O", 0.2149, 0.7635, 0.8568], ["O", 0.2539, 0.4243, 0.8069], ["O", 0.3377, 0.2527, 0.5166], ["O", 0.646, 0.0905, 0.5604], ["O", 0.9748, 0.9759, 0.805], ["O", 0.8897, 0.2605, 0.7956], ["O", 0.3166, 0.3086, 0.8895], ["O", 0.518, 0.6015, 0.793], ["O", 0.3866, 0.7882, 0.6816], ["O", 0.9228, 0.7535, 0.7986], ["Hf", 0.3409, 0.1078, 0.5518], ["O", 0.6013, 0.1599, 0.6278], ["O", 0.5895, 0.6237, 0.5412], ["Hf", 0.4913, 0.243, 0.7604], ["B", 0.1325, 0.2008, 0.9524], ["O", 0.8286, 0.0993, 0.6673], ["Hf", 0.4082, 0.5911, 0.9089], ["O", 0.6181, 0.6676, 0.9918], ["O", 0.3538, 0.5933, 0.5566], ["O", 0.6547, 0.2407, 0.9678], ["O", 0.1296, 0.6178, 0.9734], ["O", 0.3982, 0.0165, 0.6712], ["Hf", 0.2598, 0.6464, 0.6685], ["O", 0.4898, 0.9037, 0.8354], ["O", 0.1464, 0.0861, 0.9462], ["O", 0.4679, 0.4072, 0.744], ["O", 0.82, 0.3043, 0.6356], ["O", 0.6988, 0.4203, 0.5707], ["Hf", 0.2294, 0.7292, 0.5591], ["O", 0.9492, 0.1318, 0.7489], ["O", 0.1006, 0.7605, 0.77], ["O", 0.9851, 0.0896, 0.5864], ["Hf", 0.9213, 0.0082, 0.7057], ["O", 0.7901, 0.2567, 0.7313], ["B", 0.9895, 0.7344, 0.7641], ["O", 0.1018, 0.4954, 0.9134], ["O", 0.2754, 0.5742, 0.8677], ["O", 0.1111, 0.7109, 0.682], ["O", 0.6894, 0.653, 0.9241], ["O", 0.7217, 0.0231, 0.8251], ["O", 0.1961, 0.0429, 0.7154], ["O", 0.546, 0.3651, 0.5242], ["Hf", 0.2434, 0.344, 0.6296], ["O", 0.4236, 0.5856, 0.6469], ["O", 0.1483, 0.9669, 0.8671], ["O", 0.55, 0.1413, 0.8804], ["O", 0.2809, 0.5147, 0.9478], ["O", 0.0986, 0.8335, 0.5583], ["O", 0.2043, 0.0701, 0.5193], ["O", 0.0292, 0.2449, 0.9582], ["O", 0.2297, 0.2674, 0.9557], ["O", 0.7386, 0.713, 0.5064], ["Hf", 0.1396, 0.4558, 0.8548], ["Hf", 0.8163, 0.8914, 0.8125], ["Hf", 0.0101, 0.1426, 0.8208], ["O", 0.0917, 0.5187, 0.4823], ["O", 0.5551, 0.607, 0.7134], ["Hf", 0.0476, 0.4656, 0.5879], ["O", 0.3569, 0.8909, 0.9162], ["O", 0.3562, 0.2294, 0.598], ["O", 0.2501, 0.0048, 0.5943], ["O", 0.4694, 0.0668, 0.7709], ["B", 0.6917, 0.0554, 0.524], ["O", 0.6879, 0.8297, 0.9515], ["O", 0.3883, 0.3464, 0.664], ["Hf", 0.2747, 0.2476, 0.8248], ["O", 0.2484, 0.9121, 0.7984], ["O", 0.3865, 0.8742, 0.988], ["Hf", 0.0256, 0.9835, 0.9111], ["O", 0.9475, 0.7114, 0.7259], ["O", 0.8551, 0.9046, 0.4638], ["O", 0.8719, 0.9455, 0.9392], ["O", 0.4308, 0.2872, 0.9463], ["O", 0.6535, 0.838, 0.704], ["B", 0.7362, 0.323, 0.9697], ["O", 0.6511, 0.398, 0.6693], ["O", 0.8829, 0.393, 0.4766], ["O", 0.9117, 0.5242, 0.616], ["O", 0.6315, 0.2121, 0.7957], ["O", 0.527, 0.4772, 0.9022], ["O", 0.3709, 0.4486, 0.4776], ["Hf", 0.4977, 0.629, 0.5901], ["O", 0.7271, 0.4271, 0.9485], ["B", 0.5788, 0.0926, 0.5936], ["O", 0.6101, 0.6001, 0.4688], ["B", 0.018, 0.7621, 0.696], ["B", 0.6472, 0.6441, 0.5063], ["O", 0.9519, 0.8525, 0.872], ["O", 0.1887, 0.5098, 0.6378], ["O", 0.2671, 0.7595, 0.6175], ["B", 0.8917, 0.3403, 0.5159], ["O", 0.8022, 0.9287, 0.744], ["O", 0.0121, 0.5455, 0.835], ["Hf", 0.362, 0.5247, 0.773], ["Hf", 0.5478, 0.731, 0.6752], ["B", 0.1245, 0.5986, 0.5077], ["O", 0.6746, 0.8148, 0.7781], ["O", 0.1927, 0.6891, 0.4965], ["Hf", 0.5602, 0.0623, 0.8272], ["B", 0.7061, 0.8577, 0.7397], ["O", 0.0684, 0.3178, 0.6247], ["O", 0.6678, 0.4586, 0.7829], ["O", 0.4286, 0.7182, 0.9509], ["Hf", 0.8296, 0.7813, 0.91], ["O", 0.8244, 0.2473, 0.5192], ["Hf", 0.7529, 0.477, 0.6231], ["B", 0.3891, 0.8297, 0.9485], ["O", 0.8247, 0.3279, 0.9972], ["O", 0.5014, 0.4447, 0.5865], ["B", 0.2686, 0.6705, 0.8409]]}, "structure_after_r2scan": {"lattice_angstrom": [[11.782, 0.0, 0.0], [0.0, 11.782, 0.0], [0.0, 0.0, 32.537]], "sites_fractional": [["Ga", 0.9923, 0.9832, 0.4425], ["In", 0.2892, 0.2907, 0.4561], ["Ga", 0.9888, 0.475, 0.4453], ["In", 0.2753, 0.7423, 0.4426], ["Ga", 0.5181, 0.0202, 0.4565], ["In", 0.7544, 0.2443, 0.4594], ["Ga", 0.5176, 0.4869, 0.4604], ["In", 0.7583, 0.7563, 0.4454], ["As", 0.122, 0.3601, 0.4063], ["As", 0.3941, 0.1367, 0.411], ["As", 0.1237, 0.8673, 0.4051], ["As", 0.4042, 0.6109, 0.4034], ["As", 0.6198, 0.3632, 0.4112], ["As", 0.8881, 0.1323, 0.407], ["As", 0.6104, 0.8803, 0.4078], ["As", 0.892, 0.6238, 0.4053], ["Ga", 0.002, 0.2479, 0.3603], ["In", 0.2567, 0.0075, 0.3638], ["Ga", 0.0014, 0.7492, 0.36], ["In", 0.2501, 0.5004, 0.3626], ["Ga", 0.5044, 0.252, 0.362], ["In", 0.7506, 0.002, 0.3633], ["Ga", 0.4993, 0.752, 0.3616], ["In", 0.747, 0.4974, 0.3639], ["As", 0.1151, 0.125, 0.3168], ["As", 0.385, 0.375, 0.3168], ["As", 0.1151, 0.625, 0.3168], ["As", 0.385, 0.875, 0.3168], ["As", 0.6151, 0.125, 0.3168], ["As", 0.885, 0.375, 0.3168], ["As", 0.6151, 0.625, 0.3168], ["As", 0.885, 0.875, 0.3168], ["Ga", 0.0, 0.0, 0.2716], ["In", 0.25, 0.25, 0.2716], ["Ga", 0.0, 0.5, 0.2716], ["In", 0.25, 0.75, 0.2716], ["Ga", 0.5, 0.0, 0.2716], ["In", 0.75, 0.25, 0.2716], ["Ga", 0.5, 0.5, 0.2716], ["In", 0.75, 0.75, 0.2716], ["As", 0.1151, 0.375, 0.2263], ["As", 0.385, 0.125, 0.2263], ["As", 0.1151, 0.875, 0.2263], ["As", 0.385, 0.625, 0.2263], ["As", 0.6151, 0.375, 0.2263], ["As", 0.885, 0.125, 0.2263], ["As", 0.6151, 0.875, 0.2263], ["As", 0.885, 0.625, 0.2263], ["Ga", 0.0, 0.25, 0.1811], ["In", 0.25, 0.0, 0.1811], ["Ga", 0.0, 0.75, 0.1811], ["In", 0.25, 0.5, 0.1811], ["Ga", 0.5, 0.25, 0.1811], ["In", 0.75, 0.0, 0.1811], ["Ga", 0.5, 0.75, 0.1811], ["In", 0.75, 0.5, 0.1811], ["As", 0.1151, 0.125, 0.1358], ["As", 0.385, 0.375, 0.1358], ["As", 0.1151, 0.625, 0.1358], ["As", 0.385, 0.875, 0.1358], ["As", 0.6151, 0.125, 0.1358], ["As", 0.885, 0.375, 0.1358], ["As", 0.6151, 0.625, 0.1358], ["As", 0.885, 0.875, 0.1358], ["Ga", 0.9977, 0.9982, 0.0909], ["In", 0.2548, 0.2456, 0.0876], ["Ga", 0.9905, 0.5073, 0.0922], ["In", 0.2406, 0.7605, 0.0924], ["Ga", 0.4952, 0.01, 0.0883], ["In", 0.745, 0.2506, 0.0882], ["Ga", 0.4976, 0.5011, 0.0943], ["In", 0.7527, 0.7491, 0.0894], ["As", 0.1021, 0.3747, 0.0487], ["As", 0.3826, 0.125, 0.0347], ["As", 0.1042, 0.8714, 0.0444], ["As", 0.3849, 0.6308, 0.0526], ["As", 0.6024, 0.3864, 0.0463], ["As", 0.8759, 0.1082, 0.0439], ["As", 0.6193, 0.8888, 0.0461], ["As", 0.9009, 0.6379, 0.0441], ["Ga", 0.962, 0.2656, 0.0067], ["In", 0.2309, 0.9819, 0.9918], ["Ga", 0.0481, 0.7591, 0.979], ["In", 0.2392, 0.5153, 0.0138], ["Ga", 0.5153, 0.2578, 0.994], ["In", 0.7721, 0.9625, 0.9898], ["Ga", 0.4928, 0.7581, 0.0098], ["In", 0.7436, 0.5243, 0.0089], ["O", 0.9568, 0.3856, 0.545], ["Hf", 0.7031, 0.2421, 0.6732], ["O", 0.3119, 0.5632, 0.7161], ["O", 0.6675, 0.3523, 0.865], ["B", 0.1714, 0.5525, 0.9416], ["O", 0.725, 0.8152, 0.8549], ["B", 0.3861, 0.9024, 0.505], ["O", 0.1118, 0.2976, 0.8449], ["O", 0.6381, 0.6193, 0.628], ["O", 0.7861, 0.9929, 0.5257], ["O", 0.218, 0.4002, 0.5682], ["O", 0.8455, 0.4503, 0.847], ["Hf", 0.4925, 0.4751, 0.6848], ["Hf", 0.947, 0.2034, 0.6266], ["O", 0.4505, 0.302, 0.8239], ["O", 0.4699, 0.0461, 0.5946], ["O", 0.4641, 0.7098, 0.8676], ["O", 0.3852, 0.8656, 0.4658], ["Hf", 0.3189, 0.9354, 0.8558], ["Hf", 0.3671, 0.9051, 0.6277], ["O", 0.2337, 0.1972, 0.6649], ["Hf", 0.2895, 0.0531, 0.7626], ["B", 0.9147, 0.5454, 0.8525], ["B", 0.8697, 0.9654, 0.4989], ["Hf", 0.0965, 0.0081, 0.5553], ["B", 0.5901, 0.4342, 0.551], ["Hf", 0.7159, 0.512, 0.8894], ["B", 0.1594, 0.1233, 0.6829], ["O", 0.9723, 0.1192, 0.877], ["O", 0.3421, 0.8495, 0.5384], ["O", 0.3054, 0.669, 0.8013], ["Hf", 0.5786, 0.7617, 0.8282], ["Hf", 0.5076, 0.3043, 0.8826], ["Hf", 0.3652, 0.4275, 0.538], ["O", 0.3215, 0.2298, 0.7624], ["O", 0.1651, 0.1339, 0.797], ["Hf", 0.7399, 0.341, 0.8104], ["Hf", 0.4255, 0.1765, 0.6514], ["O", 0.6644, 0.5977, 0.836], ["O", 0.3509, 0.0971, 0.8403], ["B", 0.6641, 0.721, 0.9554], ["O", 0.4403, 0.0088, 0.5094], ["O", 0.6474, 0.0923, 0.4845], ["O", 0.5009, 0.803, 0.6117], ["O", 0.9149, 0.7244, 0.9554], ["O", 0.1183, 0.8765, 0.9509], ["O", 0.045, 0.1216, 0.6703], ["O", 0.0993, 0.6043, 0.5493], ["Hf", 0.0833, 0.8537, 0.823], ["O", 0.9806, 0.0063, 0.502], ["B", 0.3198, 0.2962, 0.9296], ["O", 0.8669, 0.6191, 0.8798], ["B", 0.8729, 0.221, 0.7531], ["O", 0.9866, 0.8763, 0.6833], ["B", 0.6168, 0.5524, 0.8006], ["O", 0.5432, 0.2168, 0.6999], ["O", 0.2176, 0.7713, 0.8556], ["O", 0.2601, 0.431, 0.8066], ["O", 0.35, 0.2587, 0.5158], ["O", 0.6423, 0.0911, 0.559], ["O", 0.9737, 0.984, 0.8047], ["O", 0.8878, 0.2615, 0.7939], ["O", 0.3172, 0.3187, 0.8878], ["O", 0.5186, 0.6082, 0.7908], ["O", 0.385, 0.7934, 0.6795], ["O", 0.9209, 0.7615, 0.7979], ["Hf", 0.3405, 0.1141, 0.5501], ["O", 0.5985, 0.1671, 0.6257], ["O", 0.581, 0.644, 0.5385], ["Hf", 0.4912, 0.2492, 0.7591], ["B", 0.1327, 0.2084, 0.9515], ["O", 0.8242, 0.1078, 0.6642], ["Hf", 0.4139, 0.6006, 0.9081], ["O", 0.6248, 0.6672, 0.9898], ["O", 0.3458, 0.6015, 0.5548], ["O", 0.6513, 0.2522, 0.9629], ["O", 0.1341, 0.6228, 0.9736], ["O", 0.3916, 0.0244, 0.6706], ["Hf", 0.2579, 0.652, 0.6664], ["O", 0.4925, 0.9121, 0.8335], ["O", 0.1485, 0.0934, 0.9465], ["O", 0.4661, 0.4136, 0.743], ["O", 0.8123, 0.3136, 0.6319], ["O", 0.6986, 0.4408, 0.5642], ["Hf", 0.2198, 0.7396, 0.5572], ["O", 0.9476, 0.1364, 0.7456], ["O", 0.1008, 0.7639, 0.7707], ["O", 0.9818, 0.1017, 0.5836], ["Hf", 0.9192, 0.0171, 0.7022], ["O", 0.7907, 0.2644, 0.7286], ["B", 0.9893, 0.7407, 0.7641], ["O", 0.1083, 0.5014, 0.9133], ["O", 0.2798, 0.5835, 0.8673], ["O", 0.1103, 0.7162, 0.6816], ["O", 0.6913, 0.6602, 0.921], ["O", 0.7201, 0.0309, 0.823], ["O", 0.1869, 0.0512, 0.7138], ["O", 0.5495, 0.4077, 0.5129], ["Hf", 0.2382, 0.3493, 0.6278], ["O", 0.4215, 0.5914, 0.6442], ["O", 0.1514, 0.9743, 0.8662], ["O", 0.553, 0.1474, 0.88], ["O", 0.2877, 0.5247, 0.9471], ["O", 0.092, 0.845, 0.5564], ["O", 0.2019, 0.0851, 0.5179], ["O", 0.0287, 0.2514, 0.9571], ["O", 0.2284, 0.2772, 0.9536], ["O", 0.7398, 0.7251, 0.5061], ["Hf", 0.1463, 0.4612, 0.8551], ["Hf", 0.8142, 0.9008, 0.8091], ["Hf", 0.0116, 0.1504, 0.821], ["O", 0.0934, 0.5167, 0.483], ["O", 0.5553, 0.6138, 0.7104], ["Hf", 0.0407, 0.4729, 0.5863], ["O", 0.3612, 0.8985, 0.9147], ["O", 0.3516, 0.2351, 0.5968], ["O", 0.2463, 0.0112, 0.5925], ["O", 0.4677, 0.0741, 0.7693], ["B", 0.6909, 0.0588, 0.5226], ["O", 0.6929, 0.8329, 0.9509], ["O", 0.3843, 0.3533, 0.6617], ["Hf", 0.2762, 0.2524, 0.8234], ["O", 0.2499, 0.9208, 0.7968], ["O", 0.3818, 0.8784, 0.9874], ["Hf", 0.03, 0.9891, 0.9112], ["O", 0.9476, 0.7188, 0.7257], ["O", 0.857, 0.9069, 0.4625], ["O", 0.8747, 0.9512, 0.9379], ["O", 0.4301, 0.294, 0.9449], ["O", 0.6524, 0.8458, 0.701], ["B", 0.7364, 0.3303, 0.9665], ["O", 0.6443, 0.4065, 0.666], ["O", 0.8836, 0.3926, 0.4746], ["O", 0.9058, 0.5327, 0.6143], ["O", 0.6331, 0.2192, 0.7931], ["O", 0.5298, 0.4851, 0.8999], ["O", 0.3615, 0.454, 0.4758], ["Hf", 0.4904, 0.6412, 0.5875], ["O", 0.7322, 0.4357, 0.946], ["B", 0.5762, 0.0973, 0.5923], ["O", 0.6169, 0.6078, 0.4677], ["B", 0.0178, 0.7688, 0.6957], ["B", 0.6477, 0.6577, 0.5051], ["O", 0.9613, 0.8558, 0.8727], ["O", 0.1865, 0.5164, 0.6356], ["O", 0.2619, 0.7662, 0.6157], ["B", 0.8882, 0.3438, 0.5145], ["O", 0.8, 0.9369, 0.7411], ["O", 0.0192, 0.5505, 0.8346], ["Hf", 0.3624, 0.5332, 0.7716], ["Hf", 0.5475, 0.737, 0.6724], ["B", 0.1211, 0.6024, 0.5068], ["O", 0.6722, 0.8226, 0.7752], ["O", 0.1854, 0.6945, 0.4947], ["Hf", 0.559, 0.0724, 0.826], ["B", 0.7041, 0.8656, 0.7369], ["O", 0.0631, 0.3263, 0.6234], ["O", 0.6676, 0.4649, 0.7808], ["O", 0.4405, 0.7298, 0.9494], ["Hf", 0.834, 0.7866, 0.9083], ["O", 0.8197, 0.2517, 0.5181], ["Hf", 0.7467, 0.485, 0.6196], ["B", 0.392, 0.8392, 0.9477], ["O", 0.8226, 0.3291, 0.9949], ["O", 0.5008, 0.4525, 0.5795], ["B", 0.2719, 0.6783, 0.8401]]}, "definitions": "The barrier for holes is the channel's valence edge less the insulator's, and that for electrons is the insulator's conduction edge less the channel's. By our own rule, the glass's valence edge passes over one filled level for every 20 anions, which in oxides usually puts it 0.2 to 0.7 eV under the highest, and with nitrogen can put it further. Its conduction edge passes over up to as many empty levels that are spread over fewer than ten atoms.", "run_times": ["r²SCAN and HSE06 on the channel's crystal in our DFT code (8 atoms): 279 s on 16 vCPUs (AMD EPYC).", "melt, quench and vibrations of the glass with PET-MAD, 6 runs (112 atoms): 1,293 to 2,456 s each on 4 vCPUs (AMD EPYC, Intel Xeon).", "r²SCAN relaxation of the glass in our DFT code, 6 runs (112 atoms): 254 to 1,064 s each on 16 vCPUs (AMD EPYC, Intel Xeon).", "levels of the glass in our DFT code, once with HSE06 and twice with dielectric-dependent PBE0, 6 runs (112 atoms): 406 to 943 s each on 16 vCPUs (AMD EPYC, Intel Xeon).", "melt and quench of the insulator on the channel with PET-MAD, 10 runs (254 atoms): 772 to 2,108 s each on 16 vCPUs (AMD EPYC, Intel Xeon).", "r²SCAN relaxation of the stack in our DFT code, 10 runs (254 atoms): 382 to 795 s each on 16 vCPUs (Intel Xeon)."]}